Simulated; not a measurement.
{"formula": "Ni2Pd6Zn", "space_group": "Fmmm", "property": "plasma frequency and Fermi velocity", "method": {"name": "r²SCAN", "program": "The DFT code and BoltzTraP2 26.3.1", "known_error": "In our tests on 28 metals, its plasma frequencies missed the measured ones by 13% in the median and were mostly too high, most of all in the magnets Fe and FeSn, at 1.7 and 2.6 times the measured."}, "notes": ["BoltzTraP2 interpolated the bands from 790 irreducible k-points. The sums over the Fermi surface are at 300 K, without spin–orbit coupling. The plasma frequency is Drude's, unscreened. All electrons are taken to have one mean free path λ, which isn't calculated. Correlations that make electrons heavier are left out.", "These are the figures of the magnetic order that is given, and can change much with that order.", "The remaining notes are on the crystal's structure and ground state.", "r²SCAN can give a metal moments that are too large, or that the real one lacks, and can choose the wrong order."], "structure": {"cell": {"a": 3.914, "b": 10.796, "c": 11.789}, "sites": [["Ni", "8i", 0, 0, 0.3314], ["Pd", "8h", 0, 0.3433, 0], ["Pd", "16m", 0, 0.1568, 0.1672], ["Zn", "4a", 0, 0, 0]], "relaxed_in": "r²SCAN", "starting_structure": "a calculated one from the Alexandria database"}, "values": {"plasma_frequency_eV": 5.5, "rms_fermi_velocity_1e5_m_per_s": 4.48, "resistivity_times_mean_free_path_1e-16_ohm_m2": 9.34, "lowest_plasma_frequency_eV": 5.14, "highest_plasma_frequency_eV": 5.78, "resistivity_times_mean_free_path_along_best_axis_1e-16_ohm_m2": 8.13, "resistivity_times_mean_free_path_along_worst_axis_1e-16_ohm_m2": 12.3, "spin_polarisation_of_current_percent": 45}, "ground_state": {"method": "r²SCAN", "program": "dft", "energy_above_hull_meV_per_atom": 21, "magnetic_order": "ferromagnetic"}, "notes_on_the_results": {"notes": ["The plasma frequency is 5.78 eV along c, 5.56 along a and 5.14 along b, with a root mean square of 5.50.", "The resistivity times λ is 8.13 × 10⁻¹⁶ Ω m² along c, 8.53 along a and 12.3 along b, with a harmonic mean of 9.34.", "The mean plasma frequency is 4.68 eV for the majority spin and 2.89 eV for the minority spin, which add in squares. In these sums the two spins have 0.14 and 0.66 states per eV and atom, with root-mean-square velocities of 9.05 and 2.59 × 10⁵ m/s. With one relaxation time, the current's spin polarisation is 45%, in favour of the majority spin."]}, "run_times": {"this_property": ["r²SCAN single point with band energies, 6 runs (9 atoms, 900 k-points, spin-polarised): from 29 s (bands at 121 k-points) to 48 s (bands at 320 k-points) on 16 vCPUs (AMD EPYC), summing to 3.7 min.", "BoltzTraP2, band interpolation and Boltzmann transport, 3 runs (9 atoms): from 34 s (16 bands, 350 irreducible k-points) to 42 s (17 bands, 790 irreducible k-points) on 4 vCPUs (AMD EPYC), summing to 1.9 min.", "Together these used 67 vCPU-minutes."]}}